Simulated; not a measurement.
{"material": "WN on Ga₂AsP(110)", "family": "metallic compounds on III–V and II–VI semiconductors", "design": {"semiconductor": "Ga2AsP", "face": "(110)", "contact": "WN"}, "name": "WN on Ga₂AsP(110)", "semiconductor": "Ga2AsP", "semiconductor_face": "(110)", "contact": "WN", "contact_structure": "WC type", "contact_space_group": "P-6m2", "spin": "none, so any magnetic order is left out", "terminating_element": null, "segregated_element": null, "method": "Periodic cells of alternating semiconductor and contact, each with two interfaces and its own orientation of the contact, which takes the strain. The learned potential PET-MAD chose each cell's endings and arrangement. Our DFT code then relaxed all but the semiconductor's middle in r²SCAN (PAW, 480 eV). A barrier joins r²SCAN's Fermi level to the bulk's HSE06 band edges through the electrostatic potential in that middle, with spin–orbit coupling in the valence edge. It and the interface energy are means of the cell's two interfaces. The interface energy is against the bulk semiconductor and the strained contact, whose strain energy is the learned potential's, at the chemical potentials given, which are in the middle of any range that is left free, and against the pure element for any added atoms. That with no reservoir has each cell at the potentials that favour it least, of those that the two crystals allow with the difference between the two mixed elements held as given. A relaxation has settled once its forces are under 0.12 eV/Å and the next step promises under 0.03 eV, or once they are under 0.35 eV/Å and two steps have gained under 0.03 eV.", "check_against_measurements": {"summary": "This method failed its comparison with measurements on such contacts. Against 47 published barriers of cleanly laid contacts on III–V crystals, nearly all pure metals and two on an antimony-covered face, it was 0.30 eV off (root mean square), and 0.19 eV too low on average. The difference between two contacts on one crystal was 0.22 eV off, which is worse than the 0.17 eV of predicting none, though the difference between two semiconductors under one metal did beat that. These compounds, the ordered alloys and interface energies are unchecked. So these values are this method's, and aren't known to be a real contact's.", "properties": {}}, "notes": ["arsenic's chemical potential is against its layers as r²SCAN relaxed them, which lie much further apart than in grey arsenic", "every interface is clean and at 0 K; the search lets the outer 3 to 4 Å of each crystal mix, which for a reactive metal can take up most or all of the contact, as that may be only 11 Å thick", "the search is short and can miss the lowest arrangement, and the barriers have no image lowering or band bending", "the k-mesh is shifted to leave out the zone's centre, so states at a band's very edge aren't sampled; a negative barrier means that the Fermi level lies in the band, and its size is rough", "VASP supplied the band edges' small steps from the k-mesh to the true extrema, and the spin–orbit shift", "the two mixed elements' chemical potentials differ as the energies of formation of GaAs and GaP do, or as nearly as the contact allows", "Ga₂AsP is an ordered crystal, which stands for the alloy with equal parts"], "caution": "Some of these results are doubtful; see the notes after them.", "electron_barrier_eV": 1.55, "hole_barrier_eV": 0.25, "hse06_band_gap_eV": 1.81, "interface_energy_J_per_m2": -1.08, "interface_energy_with_no_reservoir_J_per_m2": -0.79, "values_are": "means over the cells", "cells_without_a_result": 0, "barrier_standard_error_eV": 0.28, "barrier_standard_error_is": "from the difference between a cell's two interfaces", "chemical_potentials_against_the_elements_eV": {"Ga": -0.44, "As": -0.44, "P": -0.59, "W": -0.16, "N": -0.16}, "cells": [{"contact_face": "(0001)", "contact_strains_percent": [6.1, -2.5], "area_angstrom2": 87.4, "formula": "As28Ga60N60P29W48", "electron_barrier_eV": 1.55, "hole_barrier_eV": 0.25, "interface_energy_J_per_m2": -1.08, "rough_electron_barriers_at_the_semiconductors_upper_and_lower_faces_from_the_field_in_its_middle_eV": [1.83, 1.27], "k_mesh": [6, 2, 1], "largest_force_eV_per_angstrom": 0.191, "relaxation_settled": false, "thickest_mixed_layer_angstrom": 0.0, "contact_atoms": 108, "contact_atoms_over_3.6_angstrom_from_the_semiconductors": 64, "structure_from_the_learned_potential": {"lattice_angstrom": [[0.0, 5.561, 0.0], [-15.722, 0.0, 0.0], [-0.358, -1.441, 41.53]], "species": ["N", "N", "N", "N", "N", "N", "N", "N", "N", "N", "N", "N", "W", "W", "W", "W", "W", "W", "W", "W", "W", "W", "W", "W", "N", "N", "N", "N", "N", "N", "N", "N", "N", "N", "N", "N", "Ga", "P", "P", "Ga", "P", "Ga", "Ga", "Ga", "Ga", "As", "Ga", "As", "As", "As", "Ga", "P", "P", "P", "Ga", "P", "Ga", "Ga", "Ga", "Ga", "Ga", "Ga", "Ga", "As", "As", "As", "As", "Ga", "P", "Ga", "P", "Ga", "P", "Ga", "P", "As", "Ga", "As", "Ga", "As", "Ga", "As", "Ga", "Ga", "P", "Ga", "P", "Ga", "P", "Ga", "P", "As", "Ga", "As", "Ga", "As", "Ga", "As", "Ga", "Ga", "P", "Ga", "P", "Ga", "P", "Ga", "P", "As", "Ga", "As", "Ga", "As", "Ga", "As", "Ga", "Ga", "P", "Ga", "P", "Ga", "P", "Ga", "P", "As", "As", "As", "As", "Ga", "Ga", "Ga", "Ga", "Ga", "Ga", "P", "Ga", "P", "Ga", "P", "P", "Ga", "As", "Ga", "As", "As", "As", "Ga", "Ga", "Ga", "Ga", "P", "P", "Ga", "Ga", "N", "N", "N", "N", "N", "N", "N", "N", "N", "N", "N", "N", "W", "W", "W", "W", "W", "W", "W", "W", "W", "W", "W", "W", "N", "N", "N", "N", "N", "N", "N", "N", "N", "N", "N", "N", "W", "W", "W", "W", "W", "W", "W", "W", "W", "W", "W", "W", "N", "N", "N", "N", "N", "N", "N", "N", "N", "N", "N", "N", "W", "W", "W", "W", "W", "W", "W", "W", "W", "W", "W", "W"], "cartesian_positions_angstrom": [[-12.068, 2.556, -18.095], [-6.824, 2.51, -18.071], [-12.072, 5.314, -18.092], [-9.442, 3.936, -18.073], [-14.705, 3.918, -18.015], [-6.827, 5.317, -18.046], [-4.231, 3.893, -17.99], [-1.59, 5.278, -17.942], [-9.443, 1.168, -18.034], [-4.221, 1.111, -17.961], [-14.7, 1.156, -17.985], [-1.598, 2.519, -17.874], [-12.874, 1.172, -16.654], [-7.678, 3.905, -16.644], [-10.292, 5.322, -16.631], [-15.496, 5.298, -16.546], [-12.94, 3.913, -16.594], [-7.692, 1.162, -16.586], [-10.328, 2.595, -16.577], [-2.447, 1.074, -16.483], [-5.092, 5.258, -16.513], [-5.094, 2.509, -16.502], [-15.538, 2.55, -16.481], [-2.46, 3.883, -16.399], [-11.986, 5.313, -15.463], [-12.004, 2.544, -15.444], [-6.822, 2.538, -15.419], [-14.611, 3.94, -15.37], [-4.179, 3.875, -15.343], [-9.366, 3.982, -15.388], [-4.21, 1.069, -15.308], [-14.482, 1.199, -15.323], [-1.448, 5.25, -15.277], [-6.879, 5.297, -15.348], [-9.477, 1.211, -15.345], [-1.61, 2.437, -15.149], [-8.145, 4.781, -13.934], [-14.168, 1.046, -13.614], [-9.721, 1.014, -13.632], [-11.944, 5.64, -13.6], [-1.954, 1.898, -13.49], [-0.612, 5.559, -13.482], [-4.227, 1.099, -13.383], [-5.565, 2.571, -11.893], [-13.868, 2.725, -11.92], [-3.991, 4.5, -11.895], [-9.718, 2.62, -11.84], [-11.786, 3.983, -11.872], [-7.648, 3.872, -11.807], [-0.02, 4.242, -11.586], [-2.056, 3.096, -11.512], [-9.812, 1.253, -9.901], [-13.722, 1.415, -9.877], [-5.871, 1.422, -9.79], [-7.771, 5.545, -9.924], [-2.024, 1.466, -9.76], [-11.812, 5.497, -9.91], [-3.964, 5.625, -9.775], [-0.003, 5.756, -9.725], [-9.808, 2.678, -7.931], [-13.736, 2.748, -7.885], [-5.902, 2.73, -7.829], [-1.966, 2.776, -7.798], [-7.864, 4.155, -7.908], [-11.764, 4.146, -7.891], [-15.708, 4.202, -7.842], [-3.939, 4.175, -7.83], [-11.779, 0.035, -5.912], [-13.742, 1.395, -5.916], [-7.873, 0.026, -5.916], [-9.823, 1.389, -5.921], [-3.934, 0.056, -5.882], [-5.909, 1.378, -5.882], [0.017, 0.056, -5.875], [-1.957, 1.388, -5.877], [-11.791, 4.171, -3.931], [-13.756, 2.732, -3.931], [-7.861, 4.171, -3.931], [-9.826, 2.732, -3.931], [-3.93, 4.171, -3.931], [-5.896, 2.732, -3.931], [0.0, 4.171, -3.931], [-1.965, 2.732, -3.931], [-11.791, 0.049, -1.965], [-13.756, 1.39, -1.965], [-7.861, 0.049, -1.965], [-9.826, 1.39, -1.965], [-3.93, 0.049, -1.965], [-5.896, 1.39, -1.965], [0.0, 0.049, -1.965], [-1.965, 1.39, -1.965], [-11.791, 4.171, 0.0], [-13.756, 2.732, 0.0], [-7.861, 4.171, 0.0], [-9.826, 2.732, 0.0], [-3.93, 4.171, 0.0], [-5.896, 2.732, 0.0], [0.0, 4.171, 0.0], [-1.965, 2.732, 0.0], [-11.791, 0.049, 1.965], [-13.756, 1.39, 1.965], [-7.861, 0.049, 1.965], [-9.826, 1.39, 1.965], [-3.93, 0.049, 1.965], [-5.896, 1.39, 1.965], [0.0, 0.049, 1.965], [-1.965, 1.39, 1.965], [-11.791, 4.171, 3.931], [-13.756, 2.732, 3.931], [-7.861, 4.171, 3.931], [-9.826, 2.732, 3.931], [-3.93, 4.171, 3.931], [-5.896, 2.732, 3.931], [0.0, 4.171, 3.931], [-1.965, 2.732, 3.931], [-11.791, 0.038, 5.911], [-13.755, 1.381, 5.887], [-7.873, 0.045, 5.9], [-9.835, 1.396, 5.9], [-3.93, 0.035, 5.908], [-5.899, 1.384, 5.881], [-0.007, 0.038, 5.9], [-1.973, 1.38, 5.896], [-0.015, 4.117, 7.832], [-7.883, 4.186, 7.869], [-3.921, 4.162, 7.883], [-11.787, 4.199, 7.906], [-5.898, 2.757, 7.822], [-13.745, 2.737, 7.846], [-9.845, 2.744, 7.869], [-1.978, 2.677, 7.892], [-7.858, 5.688, 9.799], [-15.675, 5.474, 9.824], [-5.899, 1.429, 9.761], [-3.977, 5.563, 9.895], [-13.776, 1.37, 9.777], [-11.815, 5.646, 9.901], [-1.938, 1.266, 9.846], [-9.839, 1.502, 9.895], [-9.834, 3.198, 11.689], [-4.061, 3.888, 11.762], [-1.959, 2.685, 11.76], [-15.661, 4.099, 11.837], [-7.766, 4.49, 11.873], [-12.012, 4.205, 11.901], [-6.158, 2.604, 11.845], [-13.992, 2.352, 11.934], [-7.354, 1.015, 13.307], [-15.132, 0.474, 13.365], [-1.75, 1.051, 13.54], [-9.628, 1.797, 13.512], [-3.231, 4.792, 13.798], [-11.273, 5.63, 13.77], [-9.716, 2.373, 15.171], [-14.966, 5.333, 15.205], [-1.98, 3.95, 15.253], [-12.303, 1.015, 15.206], [-7.081, 1.03, 15.22], [-4.424, 5.264, 15.271], [-1.866, 1.196, 15.279], [-12.321, 3.88, 15.234], [-14.981, 2.496, 15.269], [-9.82, 5.202, 15.247], [-4.461, 2.502, 15.291], [-7.104, 3.841, 15.274], [-13.249, 2.483, 16.343], [-0.162, 3.904, 16.382], [-5.408, 3.865, 16.424], [-5.366, 1.102, 16.426], [-8.03, 5.208, 16.412], [-13.258, 5.244, 16.422], [-7.985, 2.453, 16.425], [-10.652, 3.819, 16.423], [-2.81, 2.548, 16.495], [-0.136, 1.143, 16.495], [-10.646, 1.041, 16.5], [-2.772, 5.31, 16.56], [-15.042, 5.266, 17.892], [-7.167, 1.066, 17.88], [-9.766, 2.455, 17.874], [-12.429, 1.088, 17.873], [-4.559, 5.274, 17.927], [-12.422, 3.842, 17.881], [-15.04, 2.516, 17.929], [-4.564, 2.496, 17.938], [-1.929, 3.904, 17.965], [-7.172, 3.862, 17.904], [-1.917, 1.143, 17.957], [-9.788, 5.219, 17.908], [-13.343, 2.48, 19.258], [-13.335, 5.255, 19.256], [-0.229, 3.892, 19.307], [-2.85, 2.501, 19.357], [-0.219, 1.105, 19.322], [-2.842, 5.284, 19.358], [-5.471, 3.88, 19.308], [-8.08, 2.465, 19.263], [-5.472, 1.091, 19.304], [-8.09, 5.254, 19.274], [-10.716, 3.845, 19.264], [-10.714, 1.083, 19.277], [-12.447, 1.087, 20.668], [-12.446, 3.873, 20.669], [-15.087, 2.487, 20.729], [-1.969, 1.092, 20.785], [-15.076, 5.272, 20.723], [-1.972, 3.878, 20.777], [-4.574, 2.476, 20.736], [-7.192, 1.082, 20.68], [-4.565, 5.257, 20.741], [-7.192, 3.865, 20.688], [-9.812, 2.475, 20.675], [-9.819, 5.256, 20.686], [-13.365, 2.489, 22.075], [-13.359, 5.269, 22.082], [-0.261, 3.884, 22.147], [-2.862, 2.461, 22.218], [-0.278, 1.087, 22.173], [-2.852, 5.257, 22.216], [-5.46, 3.863, 22.145], [-8.085, 2.48, 22.083], [-5.455, 1.072, 22.142], [-8.104, 5.256, 22.09], [-10.714, 3.882, 22.083], [-10.711, 1.097, 22.098]]}, "structure_relaxed_in_r2scan": {"lattice_angstrom": [[0.0, 5.561, 0.0], [-15.722, 0.0, 0.0], [-1.341, -1.41, 41.677]], "species": ["N", "N", "N", "N", "N", "N", "N", "N", "N", "N", "N", "N", "W", "W", "W", "W", "W", "W", "W", "W", "W", "W", "W", "W", "N", "N", "N", "N", "N", "N", "N", "N", "N", "N", "N", "N", "Ga", "P", "P", "Ga", "P", "Ga", "Ga", "Ga", "Ga", "As", "Ga", "As", "As", "As", "Ga", "P", "P", "P", "Ga", "P", "Ga", "Ga", "Ga", "Ga", "Ga", "Ga", "Ga", "As", "As", "As", "As", "Ga", "P", "Ga", "P", "Ga", "P", "Ga", "P", "As", "Ga", "As", "Ga", "As", "Ga", "As", "Ga", "Ga", "P", "Ga", "P", "Ga", "P", "Ga", "P", "As", "Ga", "As", "Ga", "As", "Ga", "As", "Ga", "Ga", "P", "Ga", "P", "Ga", "P", "Ga", "P", "As", "Ga", "As", "Ga", "As", "Ga", "As", "Ga", "Ga", "P", "Ga", "P", "Ga", "P", "Ga", "P", "As", "As", "As", "As", "Ga", "Ga", "Ga", "Ga", "Ga", "Ga", "P", "Ga", "P", "Ga", "P", "P", "Ga", "As", "Ga", "As", "As", "As", "Ga", "Ga", "Ga", "Ga", "P", "P", "Ga", "Ga", "N", "N", "N", "N", "N", "N", "N", "N", "N", "N", "N", "N", "W", "W", "W", "W", "W", "W", "W", "W", "W", "W", "W", "W", "N", "N", "N", "N", "N", "N", "N", "N", "N", "N", "N", "N", "W", "W", "W", "W", "W", "W", "W", "W", "W", "W", "W", "W", "N", "N", "N", "N", "N", "N", "N", "N", "N", "N", "N", "N", "W", "W", "W", "W", "W", "W", "W", "W", "W", "W", "W", "W"], "cartesian_positions_angstrom": [[-12.057, 2.528, -18.041], [-6.781, 2.493, -17.983], [-12.056, 5.292, -18.024], [-9.431, 3.904, -18.038], [-14.648, 3.89, -17.962], [-6.788, 5.274, -17.963], [-4.217, 3.864, -17.916], [-1.568, 5.251, -17.866], [-9.452, 1.141, -18.021], [-4.217, 1.082, -17.894], [-14.688, 1.126, -17.962], [-1.583, 2.483, -17.82], [-12.864, 1.145, -16.62], [-7.687, 3.877, -16.607], [-10.297, 5.301, -16.651], [-15.486, 5.264, -16.541], [-12.917, 3.892, -16.59], [-7.69, 1.134, -16.57], [-10.323, 2.555, -16.605], [-2.442, 1.056, -16.441], [-5.085, 5.234, -16.453], [-5.1, 2.483, -16.468], [-15.486, 2.525, -16.483], [-2.455, 3.859, -16.372], [-11.977, 5.292, -15.446], [-11.981, 2.515, -15.432], [-6.822, 2.504, -15.378], [-14.578, 3.91, -15.366], [-4.17, 3.852, -15.3], [-9.377, 3.954, -15.39], [-4.215, 1.052, -15.265], [-14.482, 1.16, -15.3], [-1.428, 5.222, -15.248], [-6.898, 5.274, -15.303], [-9.489, 1.188, -15.35], [-1.603, 2.422, -15.118], [-8.193, 4.77, -13.887], [-14.175, 1.0, -13.591], [-9.731, 0.986, -13.635], [-11.95, 5.618, -13.57], [-1.925, 1.886, -13.455], [-0.621, 5.553, -13.438], [-4.198, 1.074, -13.322], [-5.575, 2.548, -11.872], [-13.882, 2.704, -11.909], [-4.017, 4.494, -11.865], [-9.74, 2.606, -11.837], [-11.8, 3.976, -11.838], [-7.664, 3.853, -11.789], [-0.032, 4.226, -11.567], [-2.081, 3.096, -11.473], [-9.825, 1.253, -9.904], [-13.741, 1.414, -9.872], [-5.888, 1.422, -9.769], [-7.786, 5.548, -9.911], [-2.04, 1.449, -9.758], [-11.828, 5.511, -9.884], [-3.985, 5.626, -9.745], [-0.015, 5.754, -9.715], [-9.817, 2.675, -7.927], [-13.746, 2.747, -7.878], [-5.919, 2.731, -7.817], [-1.978, 2.765, -7.797], [-7.875, 4.158, -7.899], [-11.773, 4.147, -7.879], [-15.722, 4.195, -7.84], [-3.95, 4.165, -7.822], [-11.784, 0.04, -5.904], [-13.749, 1.394, -5.913], [-7.88, 0.033, -5.909], [-9.83, 1.391, -5.918], [-3.94, 0.056, -5.88], [-5.914, 1.378, -5.879], [0.011, 0.055, -5.873], [-1.962, 1.384, -5.878], [-11.791, 4.171, -3.931], [-13.756, 2.732, -3.931], [-7.861, 4.171, -3.931], [-9.826, 2.732, -3.931], [-3.93, 4.171, -3.931], [-5.896, 2.732, -3.931], [0.0, 4.171, -3.931], [-1.965, 2.732, -3.931], [-11.791, 0.049, -1.965], [-13.756, 1.39, -1.965], [-7.861, 0.049, -1.965], [-9.826, 1.39, -1.965], [-3.93, 0.049, -1.965], [-5.896, 1.39, -1.965], [0.0, 0.049, -1.965], [-1.965, 1.39, -1.965], [-11.791, 4.171, 0.0], [-13.756, 2.732, 0.0], [-7.861, 4.171, 0.0], [-9.826, 2.732, 0.0], [-3.93, 4.171, 0.0], [-5.896, 2.732, 0.0], [0.0, 4.171, 0.0], [-1.965, 2.732, 0.0], [-11.791, 0.049, 1.965], [-13.756, 1.39, 1.965], [-7.861, 0.049, 1.965], [-9.826, 1.39, 1.965], [-3.93, 0.049, 1.965], [-5.896, 1.39, 1.965], [0.0, 0.049, 1.965], [-1.965, 1.39, 1.965], [-11.791, 4.171, 3.931], [-13.756, 2.732, 3.931], [-7.861, 4.171, 3.931], [-9.826, 2.732, 3.931], [-3.93, 4.171, 3.931], [-5.896, 2.732, 3.931], [0.0, 4.171, 3.931], [-1.965, 2.732, 3.931], [-11.785, 0.048, 5.904], [-13.747, 1.388, 5.883], [-7.863, 0.052, 5.899], [-9.826, 1.397, 5.894], [-3.92, 0.044, 5.907], [-5.889, 1.389, 5.881], [-0.0, 0.049, 5.893], [-1.965, 1.387, 5.896], [-0.007, 4.122, 7.816], [-7.871, 4.186, 7.863], [-3.91, 4.174, 7.882], [-11.779, 4.202, 7.887], [-5.881, 2.767, 7.817], [-13.736, 2.74, 7.841], [-9.835, 2.748, 7.859], [-1.972, 2.687, 7.894], [-7.828, 5.695, 9.783], [-15.662, 5.492, 9.796], [-5.876, 1.438, 9.742], [-3.958, 5.584, 9.885], [-13.758, 1.375, 9.762], [-11.793, 5.657, 9.873], [-1.923, 1.279, 9.85], [-9.811, 1.498, 9.878], [-9.8, 3.194, 11.647], [-4.05, 3.908, 11.756], [-1.964, 2.676, 11.769], [-15.658, 4.077, 11.792], [-7.725, 4.476, 11.853], [-11.981, 4.199, 11.863], [-6.114, 2.583, 11.832], [-13.974, 2.324, 11.942], [-7.309, 0.99, 13.275], [-15.167, 0.43, 13.295], [-1.778, 1.013, 13.551], [-9.57, 1.792, 13.484], [-3.243, 4.768, 13.796], [-11.183, 5.638, 13.654], [-9.66, 2.353, 15.146], [-15.009, 5.306, 15.145], [-1.993, 3.937, 15.286], [-12.238, 0.996, 15.079], [-7.073, 1.007, 15.221], [-4.41, 5.232, 15.29], [-1.89, 1.163, 15.293], [-12.242, 3.844, 15.114], [-14.991, 2.486, 15.222], [-9.744, 5.176, 15.229], [-4.434, 2.477, 15.32], [-7.062, 3.812, 15.286], [-13.227, 2.457, 16.192], [-0.171, 3.884, 16.361], [-5.401, 3.834, 16.455], [-5.375, 1.071, 16.431], [-8.014, 5.174, 16.428], [-13.236, 5.217, 16.272], [-7.962, 2.428, 16.413], [-10.617, 3.796, 16.389], [-2.794, 2.515, 16.52], [-0.135, 1.122, 16.457], [-10.613, 1.012, 16.456], [-2.793, 5.285, 16.63], [-15.01, 5.242, 17.737], [-7.137, 1.026, 17.837], [-9.721, 2.422, 17.864], [-12.412, 1.062, 17.649], [-4.616, 5.243, 17.845], [-12.387, 3.82, 17.683], [-15.025, 2.492, 17.839], [-4.528, 2.468, 17.944], [-1.883, 3.897, 17.945], [-7.15, 3.812, 17.909], [-1.86, 1.117, 17.924], [-9.75, 5.194, 17.909], [-13.28, 2.453, 19.067], [-13.274, 5.236, 19.06], [-0.125, 3.826, 19.291], [-2.779, 2.488, 19.343], [-0.118, 1.152, 19.314], [-2.399, 5.304, 19.616], [-5.466, 3.818, 19.318], [-8.019, 2.361, 19.248], [-5.472, 1.055, 19.274], [-8.098, 5.229, 19.293], [-10.756, 3.83, 19.244], [-10.722, 1.068, 19.253], [-12.493, 1.069, 20.29], [-12.522, 3.844, 20.304], [-16.076, 2.475, 21.052], [-2.947, 1.085, 21.141], [-14.825, 5.259, 20.344], [-2.936, 3.859, 21.111], [-5.472, 2.471, 21.081], [-8.031, 1.072, 21.044], [-5.423, 5.246, 21.059], [-8.01, 3.883, 21.027], [-10.481, 2.481, 20.943], [-10.471, 5.248, 20.937], [-14.352, 2.492, 22.225], [-14.402, 5.265, 22.283], [-1.224, 3.895, 22.285], [-3.834, 2.466, 22.406], [-1.235, 1.063, 22.312], [-3.818, 5.248, 22.42], [-6.396, 3.86, 22.35], [-8.951, 2.482, 22.277], [-6.396, 1.068, 22.34], [-8.96, 5.252, 22.302], [-11.642, 3.88, 22.15], [-11.634, 1.088, 22.142]]}}], "notes_on_the_results": {"notes": ["the relaxation of cell 1 stopped before it had settled, so those values aren't a fully relaxed interface's", "at hole barriers under 0.13 eV the Fermi level is inside r²SCAN's own valence band, whose holes may hold the barrier up", "a negative interface energy may mean that the two crystals gain by reacting, or may come from where a free chemical potential was put in its range. The barrier is that of the arrangements found, and another search could give a different one", "the search could add or remove atoms at the chemical potentials given, as if from a reservoir, and the interface energy includes what that gained; had the two crystals been their only source, with pure elements left over or the alloy's proportions shifted, the same cells would give −0.79 J/m², or less if those elements reacted in turn"]}, "run_times": ["structure search with the learned potential PET-MAD, 8 runs (108 to 225 atoms): 593 to 1,457 s each on 16 vCPUs (AMD EPYC).", "r²SCAN relaxation in our DFT code (225 atoms): 1,637 s on 16 vCPUs (AMD EPYC).", "r²SCAN single point in our DFT code (225 atoms): 401 s on 60 vCPUs (AMD EPYC)."]}